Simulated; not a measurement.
{"formula": "Ba2Cu2ThS5", "space_group": "C2/m", "property": "infrared spectrum", "method": {"name": "r²SCAN, from the harmonic vibrations at Γ and the Born charges", "program": "dft", "known_error": "In our tests of r²SCAN on 200 measured infrared and Raman lines of 41 crystals, half of the frequencies were within 1.6% and nine in ten within 7%, soft ones worst, but no intensity was compared with a measurement."}, "notes": ["By symmetry, the optical modes are 8Ag + 4Bg, seen in Raman spectra alone; and 5Au + 10Bu, seen in infrared spectra alone.", "Only a few kinds of bond are examined in naming a mode's motion, so it may also stretch others.", "The lines are at their harmonic, transverse frequencies. Stability away from Γ wasn't calculated. Intensities are areas, averaged over directions and for a mole of the formula as it's written. A relative one has the largest as 100, and is null where symmetry forbids the line. Brackets give the direction of the field that is absorbed. Only the main shares of the kinetic energy are given.", "The values leave out spin–orbit coupling.", "The remaining notes are on the crystal's structure and ground state.", "r²SCAN puts Cu's and Ag's filled d levels too high, so such a compound's gap is typically 0.6 to 1.1 eV too narrow, and can close."], "caution": "Some of these results are doubtful; see the notes after them.", "structure": {"cell": {"a": 13.657, "b": 4.128, "c": 9.44, "beta": 115.47}, "sites": [["Ba", "4i", 0.1759, 0, 0.6901], ["Cu", "4i", 0.4471, 0, 0.7014], ["Th", "2a", 0, 0, 0], ["S", "2d", 0, 0.5, 0.5], ["S", "4i", 0.1453, 0, 0.3127], ["S", "4i", 0.3867, 0, 0.0694]], "relaxed_in": "r²SCAN", "starting_structure": "a measured one from the Crystallography Open Database"}, "values": {"infrared_active_lines": 15, "strongest_line_cm-1": 189, "its_intensity_km_per_mol": 793, "total_intensity_km_per_mol": 3166, "highest_polar_longitudinal_frequency_cm-1": 337, "lines": [{"frequency_cm-1": 63, "symmetry": "Au (∥ b)", "relative_intensity": 0, "raman_active": false, "kinetic_energy": "Ba 50%, Th 33%"}, {"frequency_cm-1": 67, "symmetry": "Bu (⊥ b)", "relative_intensity": 11, "raman_active": false, "kinetic_energy": "Ba 57%"}, {"frequency_cm-1": 68, "symmetry": "Ag", "relative_intensity": null, "raman_active": true, "kinetic_energy": "Ba 74%, Cu 21%"}, {"frequency_cm-1": 72, "symmetry": "Bg", "relative_intensity": null, "raman_active": true, "kinetic_energy": "Cu 47%, Ba 46%"}, {"frequency_cm-1": 79, "symmetry": "Au (∥ b)", "relative_intensity": 0, "raman_active": false, "kinetic_energy": "Cu 69%, Th 22%"}, {"frequency_cm-1": 82, "symmetry": "Bu (⊥ b)", "relative_intensity": 2, "raman_active": false, "kinetic_energy": "Th 49%, Cu 20%, Ba 17%"}, {"frequency_cm-1": 86, "symmetry": "Bg", "relative_intensity": null, "raman_active": true, "kinetic_energy": "Ba 53%, Cu 45%"}, {"frequency_cm-1": 91, "symmetry": "Ag", "relative_intensity": null, "raman_active": true, "kinetic_energy": "Ba 54%, Cu 37%"}, {"frequency_cm-1": 94, "symmetry": "Bu (⊥ b)", "relative_intensity": 15, "raman_active": false, "kinetic_energy": "Cu 47%, Ba 42%"}, {"frequency_cm-1": 106, "symmetry": "Ag", "relative_intensity": null, "raman_active": true, "kinetic_energy": "Ba 65%, Cu 32%"}, {"frequency_cm-1": 120, "symmetry": "Bu (⊥ b)", "relative_intensity": 0, "raman_active": false, "kinetic_energy": "Cu 52%, Th 35%"}, {"frequency_cm-1": 152, "symmetry": "Ag", "relative_intensity": null, "raman_active": true, "kinetic_energy": "Cu 91%"}, {"frequency_cm-1": 180, "symmetry": "Bu (⊥ b)", "relative_intensity": 36, "raman_active": false, "kinetic_energy": "S 83%"}, {"frequency_cm-1": 182, "symmetry": "Au (∥ b)", "relative_intensity": 48, "raman_active": false, "kinetic_energy": "S 86%"}, {"frequency_cm-1": 189, "symmetry": "Ag", "relative_intensity": null, "raman_active": true, "kinetic_energy": "S 86%", "motion": "stretches Cu–S"}, {"frequency_cm-1": 189, "symmetry": "Au (∥ b)", "relative_intensity": 100, "raman_active": false, "kinetic_energy": "S 83%, Th 15%"}, {"frequency_cm-1": 206, "symmetry": "Bu (⊥ b)", "relative_intensity": 93, "raman_active": false, "kinetic_energy": "S 77%"}, {"frequency_cm-1": 211, "symmetry": "Bg", "relative_intensity": null, "raman_active": true, "kinetic_energy": "S 94%", "motion": "stretches Cu–S"}, {"frequency_cm-1": 221, "symmetry": "Au (∥ b)", "relative_intensity": 1, "raman_active": false, "kinetic_energy": "S 92%", "motion": "stretches Cu–S"}, {"frequency_cm-1": 224, "symmetry": "Bg", "relative_intensity": null, "raman_active": true, "kinetic_energy": "S 97%", "motion": "stretches Cu–S"}, {"frequency_cm-1": 227, "symmetry": "Ag", "relative_intensity": null, "raman_active": true, "kinetic_energy": "S 98%"}, {"frequency_cm-1": 230, "symmetry": "Bu (⊥ b)", "relative_intensity": 22, "raman_active": false, "kinetic_energy": "S 79%", "motion": "stretches Cu–S"}, {"frequency_cm-1": 244, "symmetry": "Bu (⊥ b)", "relative_intensity": 31, "raman_active": false, "kinetic_energy": "S 93%"}, {"frequency_cm-1": 255, "symmetry": "Ag", "relative_intensity": null, "raman_active": true, "kinetic_energy": "S 96%"}, {"frequency_cm-1": 256, "symmetry": "Bu (⊥ b)", "relative_intensity": 34, "raman_active": false, "kinetic_energy": "S 92%"}, {"frequency_cm-1": 299, "symmetry": "Ag", "relative_intensity": null, "raman_active": true, "kinetic_energy": "S 100%"}, {"frequency_cm-1": 333, "symmetry": "Bu (⊥ b)", "relative_intensity": 5, "raman_active": false, "kinetic_energy": "S 91%", "motion": "stretches Cu–S"}]}, "ground_state": {"method": "r²SCAN", "program": "dft", "energy_above_hull_meV_per_atom": 0, "magnetic_order": "none"}, "notes_on_the_results": {"notes": ["The second strongest line, at 206 cm⁻¹, is 93% as strong as the strongest, so a small error could make them change places.", "The Born charges, as means over directions and each element's atoms, are 2.88 for Ba, 0.54 for Cu, 4.58 for Th and −2.28 for S. A line's dipole needn't follow from the mean Born charges, since their principal values run from 2.65 to 5.72 for Th and from −3.00 to −1.61 for S."]}, "run_times": {"this_property": ["r²SCAN DFPT Γ-point phonons, permittivity and Born charges with their ground state (10 atoms, 108 k-points, further k-points of its own for the field's response): 62 s on 16 vCPUs (AMD EPYC)."]}}